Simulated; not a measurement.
{"reaction": "[In(NEtMe)3]2 → 2 In(NEtMe)3", "what": "Splitting the dimer of tris(ethylmethylamido)indium, in the gas", "ligands": {"NEtMe": "ethylmethylamido"}, "about": "Each species is calculated as one uncharged molecule in vacuum, in its lowest form found, whatever its form in a real solid, liquid or vapour. Molecules are chosen to fill series, and some have never been made.", "series": ["Splitting the dimer of M(NEtMe)3, in the gas", "Splitting the dimer of InZ3, in the gas"], "method": {"program": "The DFT code, in Gaussian basis sets, with all electrons and scalar relativity (X2C).", "structures": "Shapes, conformers and spins were searched with the learned potential OrbMol-v2. The lowest few of each spin were then relaxed in PBE0-D3(BJ), which also gave the harmonic vibrations. That used x2c-TZVPPall on C and H, and the energies' basis on other atoms.", "energies": "Single points on those structures, each with a search for lower electronic states, in x2c-TZVPPall (quadruple zeta from K on) with added diffuse functions, and with no counterpoise correction. Open shells are unrestricted, and so is a singlet where that lowers it. Each species has the spin that is lowest in ωB97M-V, which is the main method. ωB97M(2) is a double hybrid.", "thermal_terms": "An ideal gas at 1 bar, of rigid rotors with PBE0-D3(BJ)'s unscaled harmonic vibrations. The entropy of modes under about 100 cm⁻¹ is damped by Grimme's formula. Only one conformer counts, so entropies and free energies of floppy molecules are rough. All the methods share these terms, and the spin–orbit shift.", "charges_and_bond_orders": "Intrinsic charges and spin populations come from the DFT code's own form of intrinsic atomic orbitals, and bond orders are Wiberg–Mayer indices in similar orbitals.", "spin_orbit_coupling": "Its shift is that of self-consistent two-component PBE0, in a triple-zeta basis with spin–orbit core potentials on heavy atoms. A light degenerate radical has its first-order lowering instead, and a free F, Cl or Br atom has its hydride's shift plus that lowering (an atom's from the DFT code's built-in PBE atom)."}, "check_against_measurements": "This reaction counts as unchecked, as the check had too few cases like it. On 20 measured enthalpies of splitting dimers (halides of Li, Na, K, Al, Ga, In, Sn and Fe, and Al2Me6), ωB97M-V is off by a mean of 5 kJ/mol (3.1%), and passes the marks that were set beforehand.", "check_of_the_search": "Of 139 random reactions that were searched again, with 2.5 times the effort and other random starts, 0 of 263 species and 2 of 32 saddles came out over 4 kJ/mol lower. The largest fall in a barrier was 41 kJ/mol (13%). The reaction enthalpies moved by a mean of 0.1 kJ/mol (0.04%). That leaves out 1 whose repeat hadn't ended.", "products_less_reactants": {"enthalpy_at_298_K_kJ_per_mol": {"ωB97M-V": 198.6, "PBE0-D3(BJ)": 185.7, "r²SCAN-D4": 183.0, "ωB97M(2)": 197.0}, "agreement": "The 4 values agree on its sign. They span 16 kJ/mol, or 8% of ωB97M-V's.", "its_parts_kJ_per_mol": {"ωB97M-V electronic energy": 208.7, "spin–orbit shift": -0.1, "PBE0-D3(BJ) zero-point energy": -12.6, "heating to 298 K": 2.7}, "PBE0-D3(BJ)_entropy_at_298_K_J_per_mol_K": 253, "ωB97M-V_Gibbs_energy_at_1_bar_kJ_per_mol": {"298 K": 123, "500 K": 72, "700 K": 22}, "D3(BJ)_dispersion's_part_of_PBE0's_value_kJ_per_mol": 67.1}, "ceilings_on_the_rate": {"method": "A rough ceiling, as no path was searched: the equilibrium constant, times the rate at which the two products would rejoin if every collision of hard spheres 5 Å across did so, and at most kT/h. A barrier to rejoining, a change of spin or the need to line up makes the real rate lower, perhaps by powers of ten. It's the forward rate alone, in the high-pressure limit, so a small molecule at a reactor's pressure can be far slower, and a surface far faster. The rates aren't checked against measurements, and an error of 10 kJ/mol changes one 8-fold at 300 °C. The methods share their entropies, whose error can be tenfold too, and isn't in the spread.", "200 °C": {"log10_of_the_rate_per_s": {"ωB97M-V": 0.5, "PBE0-D3(BJ)": 2.0, "r²SCAN-D4": 2.3, "ωB97M(2)": 0.7}, "spread_across_methods_in_powers_of_ten": 1.7, "in_ωB97M-V": {"set_by": "the products' parting", "ΔH_kJ_per_mol": 196, "log10_of_the_prefactor_of_exp(−ΔH/RT)_per_s": 22.2}}, "300 °C": {"log10_of_the_rate_per_s": {"ωB97M-V": 4.3, "PBE0-D3(BJ)": 5.5, "r²SCAN-D4": 5.7, "ωB97M(2)": 4.4}, "spread_across_methods_in_powers_of_ten": 1.4, "in_ωB97M-V": {"set_by": "the products' parting", "ΔH_kJ_per_mol": 195, "log10_of_the_prefactor_of_exp(−ΔH/RT)_per_s": 22.0}}, "400 °C": {"log10_of_the_rate_per_s": {"ωB97M-V": 6.9, "PBE0-D3(BJ)": 7.9, "r²SCAN-D4": 8.1, "ωB97M(2)": 7.0}, "spread_across_methods_in_powers_of_ten": 1.2, "in_ωB97M-V": {"set_by": "the products' parting", "ΔH_kJ_per_mol": 193, "log10_of_the_prefactor_of_exp(−ΔH/RT)_per_s": 21.9}}}, "species": [{"species": "[In(NEtMe)3]2", "name": "tris(ethylmethylamido)indium dimer", "formula": "C18H48In2N6", "spin": "singlet", "starts_relaxed": {"by the learned potential": 80, "by DFT, until clearly higher": 3}, "in_PBE0-D3(BJ)": {"bonds_to_the_centre": [{"ligand": "NEtMe", "count": 2, "distances_Å": {"In–N": 2.076}, "bond_order": 0.77, "relaxed_force_constant_N_per_m": 214, "ligand's_intrinsic_charge_e": -0.38}, {"ligand": "NEtMe", "count": 1, "binds": "bridging", "distances_Å": {"In–N": [2.234, 2.244]}, "sum_of_those_bonds'_orders": 0.98, "ligand's_intrinsic_charge_e": -0.23}, {"ligand": "NEtMe", "count": 1, "binds": "bridging", "distances_Å": {"In–N": [2.218, 2.252]}, "sum_of_those_bonds'_orders": 1.02, "ligand's_intrinsic_charge_e": -0.23}, {"ligand": "NEtMe", "count": 1, "distances_Å": {"In–N": 2.065}, "bond_order": 0.78, "relaxed_force_constant_N_per_m": 224, "ligand's_intrinsic_charge_e": -0.37}, {"ligand": "NEtMe", "count": 1, "distances_Å": {"In–N": 2.038}, "bond_order": 0.83, "relaxed_force_constant_N_per_m": 266, "ligand's_intrinsic_charge_e": -0.39}], "angles_degrees": {"N–In–N": [86, 104, 110, 116, 117, 120]}, "distance_between_the_centres_Å": 3.236, "bond_order_between_the_centres": 0.04, "centre's_charge_e": {"intrinsic": 0.97, "Bader": 1.64}, "dipole_moment_D": 2.0, "highest_filled_level_eV": -5.29, "orbital_gap_eV": 5.01, "zero_point_energy_kJ_per_mol": 1739.7, "entropy_at_298_K_J_per_mol_K": 950, "strongest_harmonic_infrared_bands_[cm⁻¹,km/mol]": [[2925, 227], [2947, 220], [2971, 308], [2988, 233], [3099, 199]], "atoms_Å": "In 0.000 0.000 0.000; C 1.247 0.649 -3.322; C -0.237 0.544 -2.987; N -0.587 -0.402 -1.950; C -0.507 -1.766 -2.415; H 1.419 1.379 -4.117; H 1.651 -0.307 -3.660; H 1.821 0.961 -2.445; H -0.789 0.273 -3.901; H -0.602 1.535 -2.707; H -0.824 -2.464 -1.637; H 0.494 -2.090 -2.741; H -1.181 -1.916 -3.272; C -0.476 -0.600 3.442; C -1.231 -1.518 2.510; N -1.637 -0.883 1.255; C -2.458 -1.829 0.499; H -0.206 -1.129 4.356; H -1.080 0.265 3.725; H 0.451 -0.247 2.989; H -0.614 -2.399 2.285; H -2.124 -1.899 3.024; H -2.703 -1.428 -0.483; H -1.932 -2.781 0.362; H -3.397 -2.050 1.021; C 2.149 -2.899 0.210; C 2.529 -1.514 -0.302; N 1.980 -0.402 0.443; C 2.629 -0.212 1.712; H 2.621 -3.685 -0.384; H 2.451 -3.039 1.250; H 1.065 -3.045 0.153; H 3.626 -1.426 -0.306; H 2.217 -1.426 -1.348; H 3.714 -0.104 1.566; H 2.287 0.705 2.196; H 2.490 -1.030 2.436; In -2.669 1.086 1.471; C 1.435 3.089 1.013; C 0.095 2.653 1.581; N -0.787 1.980 0.619; C -1.148 2.902 -0.460; H 2.074 3.466 1.813; H 1.324 3.889 0.280; H 1.953 2.254 0.532; H -0.420 3.534 1.985; H 0.257 1.981 2.428; H -1.906 2.458 -1.101; H -0.291 3.175 -1.081; H -1.566 3.828 -0.046; C -4.720 -0.225 3.601; C -3.808 0.777 4.276; N -3.238 1.722 3.352; C -2.506 2.757 4.029; H -5.150 -0.915 4.328; H -4.180 -0.834 2.866; H -5.533 0.280 3.079; H -4.394 1.333 5.025; H -3.038 0.233 4.857; H -2.181 3.531 3.331; H -3.144 3.250 4.777; H -1.609 2.402 4.571; C -6.590 0.920 0.219; C -5.383 1.840 0.358; N -4.119 1.220 0.045; C -3.963 0.877 -1.341; H -7.508 1.441 0.504; H -6.715 0.572 -0.807; H -6.479 0.041 0.858; H -5.544 2.722 -0.288; H -5.345 2.219 1.385; H -4.133 1.748 -1.999; H -2.958 0.502 -1.555; H -4.662 0.096 -1.674"}}, {"species": "In(NEtMe)3", "name": "tris(ethylmethylamido)indium", "formula": "C9H24InN3", "spin": "singlet", "starts_relaxed": {"by the learned potential": 48, "by DFT, until clearly higher": 2}, "in_PBE0-D3(BJ)": {"bonds_to_the_centre": [{"ligand": "NEtMe", "count": 3, "distances_Å": {"In–N": 2.034}, "bond_order": 0.88, "relaxed_force_constant_N_per_m": 250, "ligand's_intrinsic_charge_e": -0.34}], "angles_degrees": {"N–In–N": [109, 120, 131]}, "centre's_charge_e": {"intrinsic": 1.01, "Bader": 1.6}, "dipole_moment_D": 0.89, "highest_filled_level_eV": -5.5, "orbital_gap_eV": 4.99, "zero_point_energy_kJ_per_mol": 863.5, "entropy_at_298_K_J_per_mol_K": 602, "strongest_harmonic_infrared_bands_[cm⁻¹,km/mol]": [[1066, 176], [1261, 176], [2914, 344], [2949, 400], [2975, 297]], "atoms_Å": "In 0.000 0.000 0.000; C 0.794 3.248 -0.077; C 1.846 2.401 0.607; N 1.346 1.120 1.035; C 2.205 0.473 1.995; H -0.036 3.447 0.605; H 1.212 4.205 -0.395; H 0.389 2.753 -0.964; H 2.208 2.942 1.494; H 2.727 2.302 -0.054; H 2.314 1.084 2.903; H 1.795 -0.494 2.295; H 3.221 0.292 1.608; C -0.879 -3.130 -0.538; C -1.464 -2.597 0.752; N -0.782 -1.423 1.226; C -1.134 -1.072 2.578; H -1.409 -4.024 -0.870; H -0.951 -2.395 -1.346; H 0.174 -3.386 -0.404; H -1.386 -3.379 1.524; H -2.549 -2.426 0.620; H -0.589 -0.184 2.904; H -2.209 -0.863 2.703; H -0.885 -1.887 3.273; C -2.780 -0.047 -1.779; C -1.544 -0.040 -2.653; N -0.376 0.428 -1.954; C 0.736 0.691 -2.831; H -3.652 -0.390 -2.337; H -2.987 0.957 -1.402; H -2.662 -0.715 -0.920; H -1.398 -1.045 -3.091; H -1.720 0.627 -3.510; H 1.589 1.087 -2.273; H 1.085 -0.201 -3.375; H 0.466 1.441 -3.589"}}], "notes_on_the_results": {"remarks": ["The dimer is bridged by 2 NEtMe."]}, "run_times": ["search over shapes, conformers and spins, with the learned potential OrbMol-v2, 2 runs (37 to 74 atoms): 558 to 2,892 s each on 4 vCPUs (AMD EPYC).", "PBE0-D3(BJ) relaxations and vibrations, in the DFT code (74 atoms): 181 s on one H200.", "single points in four functionals, with PBE0's charges and bond orders, in the DFT code (74 atoms): 56 s on one H200.", "PBE0-D3(BJ) relaxations and vibrations, in the DFT code (37 atoms): 539 s on 16 vCPUs (AMD EPYC).", "single points in four functionals, with PBE0's charges and bond orders, in the DFT code (37 atoms): 320 s on 16 vCPUs (AMD EPYC).", "PBE0 single points without and with spin–orbit coupling, in the DFT code (74 atoms): 145 s on 32 vCPUs (Intel Xeon).", "PBE0 single points without and with spin–orbit coupling, in the DFT code (37 atoms): 35 s on 16 vCPUs (AMD EPYC)."]}